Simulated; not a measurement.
{"formula": "Ni3Cu", "space_group": "Cmmm", "property": "Bader charges", "method": {"name": "r²SCAN, with Bader's analysis of the density", "program": "our DFT code", "known_error": "In our tests on over 100 crystals, our DFT code's and VASP's mean charges of an element differed by 0.01 e in the median, and by about 0.3 e at most, in perchlorates, where our DFT code's match a calculation with all the electrons."}, "notes": ["A Bader charge is not an oxidation state: in a salt it's usually smaller, and in an alloy it also counts how the atoms share the space.", "Our own script averages the atoms' charges, and gives any maximum of the density on a bond between two like atoms of a non-metal or metalloid to those atoms.", "Electrons between the atoms, as in an electride, count as an atom's unless the density has a maximum there.", "The remaining notes are on the crystal's structure and ground state.", "r²SCAN can give a metal moments that are too large, or that the real one lacks, and can choose the wrong order."], "caution": "The crystal's structure or ground state is in some doubt; see the notes after the results.", "structure": {"cell": {"a": 2.531, "b": 4.129, "c": 8.272}, "sites": [["Ni", "2a", 0, 0, 0], ["Ni", "4l", 0, 0.5, 0.2464], ["Cu", "2d", 0, 0, 0.5]], "relaxed_in": "r²SCAN", "starting_structure": "a calculated one from the Materials Project"}, "values": {"mean_charges_e": {"Ni": -0.01, "Cu": 0.03}, "mean_basin_volumes_Å3": {"Ni": 10.8, "Cu": 10.8}}, "ground_state": {"method": "r²SCAN", "program": "our DFT code", "energy_above_hull_meV_per_atom": 97, "magnetic_order": "ferromagnetic", "kind_of_order_is_decided_in_this_method": false}, "notes_on_the_results": {"notes": ["The remaining notes are on the crystal's structure and ground state.", "Another structure of this formula, one from Alexandria in space group R-3m, lies 71 meV per atom below the crystal.", "The magnetic order is undecided, since the lowest states are too close to rank with confidence."]}, "run_times": {"this_property": ["Our DFT code, r²SCAN single point with Bader charges (4 atoms, 4,800 k-points, spin-polarised): 63 s on 16 vCPUs (Intel Xeon)."]}}